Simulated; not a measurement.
{"formula": "Al", "space_group": "P6_3/mmc", "property": "surface energy and work function", "of": {"face": "(1 0 -1 0)", "termination": "Al, with Al at 0.81 Å beneath it as cut"}, "method": {"name": "r²SCAN on a slab", "program": "dft", "known_error": "In our r²SCAN tests, work functions were 0.2 eV too low on average and up to 0.7 (37 faces of 16 crystals), and five elements' mean surface energies within 21% of measurement; compounds' are untested."}, "notes": ["The surface stress is rough: in our test on one face of a metal, it went from 0.8 to 1.9 N/m with the mesh and the thickness.", "The cut breaks 45.7 Al–Al (2.82 to 2.84 Å) bonds per nm², for the two new faces together.", "The slab is bare and stoichiometric. A learned potential (PET-OMat) chose its cut and starting positions, from which r²SCAN relaxed it. A reconstruction may have been missed, and no other thickness was tried."], "caution": "The crystal's structure or ground state is in some doubt; see the notes after the results.", "structure": {"cell": {"a": 2.818, "c": 4.658}, "sites": [["Al", "2c", "1/3", "2/3", 0.25]], "relaxed_in": "r²SCAN", "starting_structure": "a calculated one from the Materials Cloud three-dimensional crystals database, as copied in the data set Massive Atomic Diversity", "slab": {"atoms": 14, "thickness_A": 17.1, "surface_cell": {"a": 2.82, "b": 4.66, "gamma": 90.0}}}, "values": {"surface_energy_J_per_m2": 0.86, "work_function_eV": 4.2, "tensile_surface_stress_averaged_over_directions_N_per_m": 1.5, "outer_atoms_move_out_from_slab_middle_A": {"Al": -0.07}}, "measured": ["Measured on Al (Fm-3m): mean surface energy 0.98 J/m² (solid-vapor surface).", "Measured on Al (Fm-3m): mean surface energy 1.14 J/m² (in ultra high vacuum or helium).", "Measured on Al (phase not stated): mean surface energy 1.08 J/m² (at melting point).", "Measured on Al (fcc, Fm-3m): work function 4.2 eV (photoelectric).", "Measured on Al (Fm-3m): work function 4.08 eV (approximate, electrode metal)."], "ground_state": {"method": "r²SCAN", "program": "dft", "energy_above_hull_meV_per_atom": 39, "magnetic_order": "none"}, "notes_on_the_results": {"notes": ["The remaining notes are on the crystal's structure and ground state.", "Another structure of this formula, a measured one (COD 9012002) in space group Fm-3m, lies 38 meV per atom below the crystal."]}, "run_times": {"this_property": ["The learned potential PET-OMat, screening and relaxations of candidate slabs, 3 runs (at most 112 atoms): from 18 s (1 face) to 65 s (12 faces) on 16 vCPUs, summing to 1.7 min.", "r²SCAN relaxation in a fixed cell (6 atoms, 169 k-points, cell with vacuum, 3 steps): 8 s on 4 vCPUs (AMD EPYC).", "r²SCAN relaxation in a fixed cell, 2 runs (14 atoms, cell with vacuum, 3 steps): 14 s (104 k-points) and 15 s (91 k-points) on 16 vCPUs (AMD EPYC).", "r²SCAN single point, 4 runs: from 2 s (2 atoms, 5,600 k-points) to 14 s (2 atoms, 6,000 k-points) on 4 vCPUs (AMD EPYC), summing to 31 s.", "r²SCAN single point, 2 runs (14 atoms, cell with vacuum): 6 s (240 k-points) and 10 s (200 k-points) on 16 vCPUs (AMD EPYC).", "Together these used 42 vCPU-minutes.", "These runs were for 3 cuts of its faces together."]}}